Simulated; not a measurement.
{"formula": "BaCu2SnS4", "space_group": "P3_121", "property": "core-level binding energy in X-ray photoemission", "of": {"line": "Ba 3d5/2"}, "method": {"name": "HSE06 without the valence electrons' spin–orbit coupling, with a core electron taken out of one atom in a supercell of 72 atoms, and the valence electrons relaxed (ΔSCF)", "program": "dft", "known_error": "In our tests without moments, this calculation in HSE06 put 15 measured lines of elements past Ti too low by 0.4 to 2.8 eV, and in our runs it put the 3d lines of Ba and Cs about 5 eV below estimates that add r²SCAN's shift to the metal's measured line, so only differences between one element's crystals should be set against measurements."}, "notes": ["The hole leaves the supercell charged. The DFT code adds 0.20 eV for its periodic images, with the electrons' permittivity of 7.6 to 8.0 that it gives in r²SCAN.", "Counted from the valence band's top, an energy tells as much of that top as of the atom's charge, and a spectrum that is counted from the Fermi level would lie higher.", "The energies are the calculation's own, with no measured line to set their scale. In the supercell, the DFT code's search for a lower state of the electrons was off. Satellites, vibrations and surfaces are left out.", "The remaining notes are on the crystal's structure and ground state.", "r²SCAN puts Cu's and Ag's filled d levels too high, so such a compound's gap is typically 0.6 to 1.1 eV too narrow, and can close."], "structure": {"cell": {"a": 6.389, "c": 15.718}, "sites": [["Ba", "3a", 0.4261, 0, "1/3"], ["Cu", "6c", 0.0635, 0.4321, 0.4214], ["Sn", "3b", 0.2945, 0, "5/6"], ["S", "6c", 0.0601, 0.5582, 0.0469], ["S", "6c", 0.1124, 0.7653, 0.502]], "relaxed_in": "r²SCAN", "starting_structure": "a calculated one from the Materials Project"}, "values": {"binding_energy_from_the_valence_band_top_eV": 775.41, "counted_from": "the valence band's top"}, "ground_state": {"method": "r²SCAN", "program": "dft", "energy_above_hull_meV_per_atom": 0, "magnetic_order": "none"}, "notes_on_the_results": {"notes": ["The same calculation in plain r²SCAN gives 778.73 eV. Part of that difference is the core's own, and alike in all of the element's crystals."]}, "run_times": {"this_property": ["HSE06 single point (24 atoms, 24 k-points): 68 s on 16 vCPUs (AMD EPYC).", "r²SCAN DFPT permittivity and Born charges with their ground state (24 atoms, 72 k-points, further k-points of its own for the field's response): 3.0 min on 16 vCPUs (AMD EPYC).", "pydefect, image-charge correction: 2 s on 4 vCPUs (AMD EPYC).", "HSE06 ΔSCF core-level binding energy from a ground state and a spin-polarised core-hole run (72 atoms, 2×2×2 k-mesh): 80 min on 32 vCPUs (Intel Xeon).", "r²SCAN single point (24 atoms, 24 k-points): 18 s on 4 vCPUs (AMD EPYC).", "r²SCAN ΔSCF core-level binding energy from a ground state and a spin-polarised core-hole run (72 atoms, 2×2×2 k-mesh): 3.7 min on 16 vCPUs (AMD EPYC).", "Together these used 45 vCPU-hours."]}}